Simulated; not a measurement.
{"formula": "AuScGeS3", "space_group": "Cmcm", "property": "Mössbauer parameters", "of": {"nucleus": "197Au"}, "method": {"name": "r²SCAN", "program": "dft", "known_error": "Those of linear gold(I) were 11 to 38% too small, and those of square-planar gold(III) up to 1.9 mm/s off, most of all where the measured one is near zero."}, "notes": ["Spin–orbit coupling is left out, which can move the gradients at and beside Au. In our tests it moved some heavy elements' by next to nothing, and Bi's in Bi₂Se₃ by over half."], "values": {"sites": {"Au": {"isomer_shift_mm_per_s": null, "quadrupole_splitting_mm_per_s": -4.4, "Vzz_1e21_V_per_m2": -41.4, "asymmetry": 0.11, "Vzz_axis": "along c (towards a neighbouring S)"}}}, "structure": {"cell": {"a": 3.738, "b": 13.53, "c": 9.896}, "sites": [["Au", "4c", 0, 0.3355, 0.25], ["Sc", "4a", 0, 0, 0], ["Ge", "4c", 0, 0.6799, 0.25], ["S", "4c", 0, 0.0563, 0.25], ["S", "8f", 0, 0.3688, 0.0187]], "relaxed_in": "r²SCAN", "starting_structure": "a calculated one from the Open Quantum Materials Database"}, "ground_state": {"method": "r²SCAN", "program": "dft", "energy_above_hull_meV_per_atom": 96, "magnetic_order": "none"}, "notes_on_the_results": {"notes": ["The parameters are for atoms at rest. Velocities are for the γ ray of 77.3 keV. The splitting has the sign of eQVzz, for the ground level's tabulated quadrupole moment Q of +547 mb (Stone, IAEA, INDC(NDS)-0833, 2021).", "At Au the isomer shift comes out as +1.92 mm/s.", "By Löwdin's projections in the DFT code, Au's d orbitals hold 9.61 electrons, and dxy + dx²−y² − (dxz + dyz)/2 − dz² is +0.19, with z along the axis of Vzz. These counts move charge from anions to cations, so they compare only between sites with like neighbours, and to about 0.03 electron. A positive imbalance makes Vzz more positive, but uneven p orbitals, which aren't counted, often outweigh it.", "The isomer shift is against a source in Pt, from the density at the nucleus by a straight line that is fitted to the measured shifts of 12 sites. It misses those by nearly a fifth of their range, so the shift isn't given as a value.", "The remaining notes are on the crystal's structure and ground state.", "At its size, the gap in r²SCAN is typically 20 to 40% too narrow, by our tests, and can be under half the real one."]}, "run_times": {"this_property": ["r²SCAN single point with electric field gradients (12 atoms, 160 k-points): 29 s on 4 vCPUs (Intel Xeon).", "r²SCAN single point (12 atoms, 160 k-points): 25 s on 4 vCPUs (AMD EPYC).", "Together these used 3.6 vCPU-minutes."]}}